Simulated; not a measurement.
{"formula": "CsAgNpSe3", "space_group": "Cmcm", "property": "electric field gradients and quadrupole couplings", "method": {"name": "r²SCAN+rVV10", "program": "dft", "known_error": "In our tests on 74 crystals, none a known magnet or with a U, 83 quadrupole couplings lay typically 10% from the measured ones, but small ones can be far off, and in four salts with nearly degenerate d orbitals Fe's Mössbauer splittings were mostly 1.6 to 3 times too large."}, "notes": ["The gradients are for atoms at rest. Vzz is the tensor's principal value of largest size. A coupling is the size of eQVzz/h, for the isotope's tabulated quadrupole moment Q (Stone, IAEA, INDC(NDS)-0833, 2021). A site's number counts its element's sites in the structure's order.", "Spin–orbit coupling is left out, which can move the gradients at and beside Np. In our tests it moved some heavy elements' by next to nothing, and Bi's in Bi₂Se₃ by over half.", "The gradients are those of the magnetic state, whose order, uneven filling of the orbitals or slight distortion can give a site a gradient or an asymmetry that the structure's symmetry forbids. Where it makes a site's atoms differ, the largest is given. An NQR line leaves out the hyperfine field of that order, which would split it.", "The remaining notes are on the crystal's structure and ground state.", "A partly filled 5f shell has several states in r²SCAN, and a calculation can end in one that is up to 0.1 eV per atom above the lowest, with another gap and another ranking of the magnetic orders.", "The ground state's moments on neptunium are the spins alone, without the orbital moments that spin–orbit coupling brings. The real moments on neptunium, and their order, may be quite different, or they may vanish.", "r²SCAN puts the filled 5f levels of neptunium too high and the empty ones too low, so the real gap may be much wider than r²SCAN's.", "With spin–orbit coupling a gap in r²SCAN+rVV10 is usually too narrow, so it needn't be nearer the real one than the gap without.", "r²SCAN+rVV10 can choose the wrong magnetic order, or give one to a crystal that really has none."], "caution": "Some of these results are doubtful; see the notes after them.", "structure": {"cell": {"a": 4.237, "b": 15.598, "c": 10.841}, "sites": [["Cs", "4c", 0, 0.255, 0.25], ["Ag", "4c", 0, 0.5421, 0.25], ["Np", "4a", 0, 0, 0], ["Se", "4c", 0, 0.9409, 0.25], ["Se", "8f", 0, 0.3795, 0.5395]], "relaxed_in": "r²SCAN+rVV10", "starting_structure": "a guess, made by putting other elements into another crystal's structure, and relaxing or resizing it with learned potentials"}, "values": {"sites": {"Cs": {"Vzz_1e21_V_per_m2": 5.88, "asymmetry": 0.15, "Vzz_axis": "along a", "isotope": "133Cs", "quadrupole_coupling_size_MHz": 0.488, "highest_NQR_line_MHz": 0.104}, "Ag": {"Vzz_1e21_V_per_m2": -2.78, "asymmetry": 0.55}, "Np": {"Vzz_1e21_V_per_m2": null}, "Se1": {"Vzz_1e21_V_per_m2": 6.14, "asymmetry": 0.88}, "Se2": {"Vzz_1e21_V_per_m2": 10.2, "asymmetry": 0.23}}}, "ground_state": {"method": "r²SCAN+rVV10", "program": "dft", "energy_above_hull_meV_per_atom": 0, "magnetic_order": "ferromagnetic", "kind_of_order_is_decided_in_this_method": false}, "notes_on_the_results": {"notes": ["In 10²¹ V/m², Vzz comes out as −11.2 (asymmetry 0.97) at Np. That isn't given as a value, since the f shell may be partly filled, and this calculation can't be relied on for which of its orbitals are filled.", "Where the asymmetry is near 1, Vzz's sign and axis say little.", "The remaining notes are on the crystal's structure and ground state.", "The magnetic order is undecided, since the states that were compared may fill their orbitals differently."]}, "run_times": {"this_property": ["r²SCAN+rVV10 single point with electric field gradients (12 atoms, 288 k-points, spin-polarised): 9.6 min on 16 vCPUs (Intel Xeon)."]}}